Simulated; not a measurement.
{"reaction": "[Co(H₂O)₆]²⁺ + C₅H₇NO₄²⁻ ⇌ [Co(C₅H₇NO₄)(H₂O)₃] + 3 H₂O", "what": "Binding of C₅H₇NO₄²⁻, to give Co(II) with 1 × L-glutamate, at a net charge of 0", "ligand": {"name": "L-glutamate", "as_a_neutral_molecule": "C₅H₉NO₄", "SMILES_without_its_movable_protons,_and_with_its_donors_numbered": "[NH2:1][C@@H](CCC([O-:4])=[O:5])C([O-:2])=[O:3]"}, "about": "An equilibrium in water at 25 °C and infinite dilution, of the sort that decides what wet etches, cleans and polishes dissolve and keep in solution. A complex here has one central atom, and is given in its lowest form found, with whatever number of bound waters that has. Ions and ligands are crossed to fill series, so many of these species would really precipitate, polymerise or react further, or form too slowly to be seen, and none of that is considered.", "series": ["Binding of C₅H₇NO₄²⁻, to give M(II) with 1 × L-glutamate, at a net charge of 0", "Binding of L, with a charge of −2, to give Co(II) with 1 × L, at a net charge of 0", "Binding of C₅H₇NO₄²⁻, to give Co(II) with n × L-glutamate, at a net charge of +2 − 2n"], "method": {"solvent": "There are two models of the water, both inside a continuum. The fuller one gives each solute 12 explicit outer waters, beyond any that are bound to its centre. The other has no outer waters. The continuum has no hydrogen bonds, and hydrates small or highly charged ions too weakly, so without outer waters a reaction that neutralises charge is often too favourable by many powers of ten.", "structures": "The learned potential OrbMol-v2, with a cheap continuum and corrections from DFT, searched the number of bound waters, the donors, the protons' places, the shape and the conformation. The lowest forms were then relaxed in B3LYP-D4 by PySCF, in C-PCM water with SMD's radii, with def2-SVP on H to F, def2-TZVP on heavier atoms (less the main groups' f functions), and diffuse functions on N, chalcogens and halogens. They were ranked by their free energy in ωB97M-V, the main method, less 8 kJ/mol for each bound water, which is our estimate of its gain from outer waters. The lowest was given outer waters, as were any close second and any likely form with one or two more bound waters, which may last only among outer ones. The lowest of those was then taken, by that method and the potential's vibrations, or by DFT's own where those were in doubt. It's used in every method. The model with no outer waters uses the form from which that cluster was begun, which needn't be its own lowest. Except under its clusters, a species is described below as it is with no outer waters.", "outer_waters": "The learned potential searched about 250 arrangements of the outer waters on that form, and B3LYP-D4 relaxed the whole of the likeliest cluster in which the solute keeps its protons and ligands. Its vibrations are from one-sided differences of DFT's forces, less the potential's estimate of their anharmonic error. A solute X has the chemical potential of X(H₂O)₁₂, less that of (H₂O)₁₂ at a twelfth of the liquid's concentration. One minimum so stands for the liquid's many arrangements. Bound waters may come off as it relaxes, which leaves more than 12 outer ones, and those further ones are subtracted at water's own chemical potential. The solute's conformation isn't searched again among the waters, so it may keep an inner hydrogen bond that they would really open. A free ligand, or an ion with only water's ligands, usually has the mean of two or three independent searches. Any CCSD(T) value with outer waters is ωB97M-V's, plus what CCSD(T) changes in the reaction without them, in which each proton is for this counted as H₃O⁺ less H₂O. There is none if a species has another form among the waters.", "free_energies": "All methods share the terms for nuclear motion: a rigid rotor with B3LYP-D4's unscaled harmonic vibrations, from differences of its forces, with Grimme's free-rotor entropy for modes under about 100 cm⁻¹. Small imaginary wavenumbers, which waters' nearly free turns often give, count as real. The terms include the spin's multiplicity and the symmetry number, which for a complex and its clusters is that of its donors on the nearest ideal polyhedron, halved if it's chiral and its ligand isn't. A linear complex has the whole molecule's, if that is larger. Other forms, conformers and orbital degeneracy aren't counted. Solutes are at 1 mol/L, and water is the pure liquid.", "further_searches": "DFT also relaxed a form of [Co(C₅H₇NO₄)(H₂O)₃] that was taken from a like ion or from a second search, and compared it with outer waters.", "energies": "Final energies are single points by PySCF, in the def2-TZVPD basis with density fitting, in SMD's continuum of water at 25 °C, with SMD18's radii for Br and I and at least 2 Å for each metal. Elements past Kr have def2's scalar-relativistic core potentials, and there is no other relativity, no spin–orbit coupling and no counterpoise correction. The second continuum is C-PCM, with 1.2 times the van der Waals radii (1.32 Å for H, and at least 2.4 Å for metals) and no surface tensions. The values in a vacuum are on the same structures. There most ions with two or more negative charges don't bind their last electrons, which only the basis holds in. Open shells are unrestricted. Several fillings of the centre's open shell were tried where its levels lie close.", "water": "With outer waters, a water molecule's chemical potential is the step from (H₂O)₁₂ to (H₂O)₁₃, by the means of about 16 searches of each. Without them, it's that of one molecule in the continuum, at 55.34 mol/L.", "properties": "Charges, spins and Wiberg's bond orders are of ωB97M-V's orbitals in SMD, in intrinsic atomic orbitals that are built on the free atoms' Hartree–Fock orbitals. The frontier levels are that calculation's too, where the lowest empty one is often a diffuse state, and the dipole is about the centre of mass.", "tests": "Of 464 species that were searched again with twice the starts, 13 came out over 14 kJ/mol lower with outer waters, which is 2.5 powers of ten in a constant, and 13 as much higher. The largest fall was 25 kJ/mol. Of 925 searches of outer waters on ions that had several, 1 ended over 25 kJ/mol above their middle one, or the lower of two. Such a stray is left out, but wouldn't be noticed in a complex with a ligand, which nearly always has only one. In 189 reactions with no outer waters, ωB97M-V/def2-QZVPPD was 2.9 kJ/mol from the main method on average (4.2% of their free energies' mean size). In 189 reactions with no outer waters, ωB97M-V by Psi4 was 0.9 kJ/mol from the main method on average (1.3% of their free energies' mean size).", "runs": "The runs below include those on rival forms, whose warnings needn't apply to the forms that are used."}, "results": [{"model": "with 12 outer waters", "equation": "[Co(H₂O)₆]²⁺ + C₅H₇NO₄²⁻ ⇌ [Co(C₅H₇NO₄)(H₂O)₃] + 3 H₂O", "known_error": "Against 553 binding constants that were measured, or follow from measured constants, ωB97M-V's values with 12 outer waters were 2.5 powers of ten off on average (50% of their mean size), with a mean error of +1.8. The other methods' average misses were: PBE0-D3(BJ) 3.3, r²SCAN-D4 2.9, CCSD(T) 2.5 (on 131). Between like-charged cases that differ only in the ion or the ligand, the 2741 changes were off by 67% of their measured mean size, and 92% of the 1754 of a power of ten or more had the right sign. Within one oxidation state, the 2708 changes were off by 67% of their measured mean size, and 92% of the 1736 of a power of ten or more had the right sign. The check of ωB97M-V, whose marks were 2 powers of ten, 50% and 85%, was missed. For the 172 with a ligand that we class, like this one, as binding by two donors, the mean error was +2.3, with a standard deviation of 1.8. For the 77 with this case's charges, the mean error was +2.1, with a standard deviation of 2.1. For the 52 with this ion, the mean error was +2.8, with a standard deviation of 2.4. For the 4 with this ligand, the mean error was +2.7.", "scatter": "Independent searches of one solute's outer waters scatter by about 6 kJ/mol, which here is a standard deviation of about 1.3 in the value.", "log₁₀ K of binding": {"ωB97M-V": 10.0, "PBE0-D3(BJ)": 12.0, "r²SCAN-D4": 11.1}, "agreement": "The 3 methods agree in sign, and span 2.0, or 20% of ωB97M-V's value. They share the structures and the model of the water, whose errors aren't in that spread."}, {"model": "with no outer waters", "equation": "[Co(H₂O)₆]²⁺ + C₅H₇NO₄²⁻ ⇌ [Co(C₅H₇NO₄)(H₂O)₃] + 3 H₂O", "known_error": "Against 553 binding constants that were measured, or follow from measured constants, ωB97M-V's values with no outer waters were 9.3 powers of ten off on average (185% of their mean size), with a mean error of +9.3. The other methods' average misses were: PBE0-D3(BJ) 10.0, r²SCAN-D4 10.1, LC-ωPBE-D3(BJ) 10.4, CCSD(T) 9.1 (on 188). Between like-charged cases that differ only in the ion or the ligand, the 2741 changes were off by 121% of their measured mean size, and 93% of the 1754 of a power of ten or more had the right sign. Within one oxidation state, the 2708 changes were off by 120% of their measured mean size, and 93% of the 1736 of a power of ten or more had the right sign. The check of ωB97M-V, whose marks were 2 powers of ten, 50% and 85%, was missed. For the 172 with a ligand that we class, like this one, as binding by two donors, the mean error was +9.8, with a standard deviation of 4.6. For the 77 with this case's charges, the mean error was +10.2, with a standard deviation of 3.4. For the 52 with this ion, the mean error was +7.8, with a standard deviation of 5.1. For the 4 with this ligand, the mean error was +13.5.", "log₁₀ K of binding": {"ωB97M-V": 20.3, "PBE0-D3(BJ)": 21.2, "r²SCAN-D4": 20.8, "LC-ωPBE-D3(BJ)": 22.3}, "agreement": "The 4 methods agree in sign, and span 2.0, or 10% of ωB97M-V's value. They share the structures and the model of the water, whose errors aren't in that spread.", "in_another_continuum": {"ωB97M-V in C-PCM": 27.7}}], "free_energy's_parts_kJ_per_mol": {"ωB97M-V energy in a vacuum": -1557.9, "ωB97M-V SMD solvation": 1473.6, "B3LYP-D4 nuclear motion, with spin and symmetry": -31.6, "total with no outer waters": -116.0, "ωB97M-V change to the model with outer waters": 58.7, "total with 12 outer waters": -57.3}, "species": [{"species": "[Co(H₂O)₆]²⁺", "spin": "quartet", "spins_tried": ["quartet"], "ωB97M-V_⟨S²⟩": 3.754, "coordination_number": 6, "shape": "octahedral", "bonds_to_the_centre": [{"donor": "H₂O", "B3LYP-D4_lengths_Å": [2.112, 2.113, 2.113, 2.126, 2.126, 2.126], "ωB97M-V_bond_orders": [0.16, 0.16, 0.16, 0.16, 0.16, 0.16]}], "ωB97M-V_charges_e": {"Co": 1.44, "H₂O, on average": 0.09}, "ωB97M-V_spin_on_the_centre": 2.8, "most_positive_proton": {"on": "O", "ωB97M-V_charge_e": 0.436, "B3LYP-D4_bond_length_Å": 0.971}, "ωB97M-V_levels_eV": {"highest filled": -10.672, "lowest empty": 0.311}, "ωB97M-V_dipole_D": 8.37, "ωB97M-V_SMD_solvation_energy_kJ_per_mol": -928.8, "B3LYP-D4_zero_point_energy_kJ_per_mol": 384.8, "B3LYP-D4_symmetric_stretch_of_the_bonds_to_the_centre_cm⁻¹": 346, "symmetry_number": 24, "searched": {"relaxations by the learned potential": 396, "constitutions ranked by DFT": 13, "forms that DFT began to relax": 12}, "other_forms": [{"form": "[Co(H₂O)₅]²⁺", "spin": "quartet", "shape": "trigonal bipyramidal", "donors": {"H₂O": 5}, "free_energy_above_it_with_no_outer_waters_kJ_per_mol": {"ωB97M-V": 27.5, "PBE0-D3(BJ)": 23.6, "r²SCAN-D4": 29.8, "LC-ωPBE-D3(BJ)": 21.7}}], "its_clusters_with_outer_waters": [{"hydrogen_bonds_given_to_the_outer_waters": 12, "hydrogen_bonds_taken_from_them": 6, "ωB97M-V_charge_on_them_e": 0.52, "B3LYP-D4_bonds_to_the_centre_Å": {"H₂O": [2.138, 2.142, 2.143, 2.153, 2.156, 2.156]}, "ωB97M-V_chemical_potential_less_that_with_no_outer_waters_kJ_per_mol": -12.3}, {"hydrogen_bonds_given_to_the_outer_waters": 12, "hydrogen_bonds_taken_from_them": 3, "ωB97M-V_charge_on_them_e": 0.63, "B3LYP-D4_bonds_to_the_centre_Å": {"H₂O": [2.072, 2.134, 2.137, 2.148, 2.15, 2.172]}, "ωB97M-V_chemical_potential_less_that_with_no_outer_waters_kJ_per_mol": -23.4}, {"hydrogen_bonds_given_to_the_outer_waters": 12, "hydrogen_bonds_taken_from_them": 4, "ωB97M-V_charge_on_them_e": 0.59, "B3LYP-D4_bonds_to_the_centre_Å": {"H₂O": [2.073, 2.13, 2.151, 2.156, 2.162, 2.167]}, "ωB97M-V_chemical_potential_less_that_with_no_outer_waters_kJ_per_mol": -14.9}]}, {"species": "C₅H₇NO₄²⁻", "spin": "singlet", "most_positive_proton": {"on": "N", "ωB97M-V_charge_e": 0.292, "B3LYP-D4_bond_length_Å": 1.022}, "ωB97M-V_most_negative_donor's_charge_e": -0.79, "ωB97M-V_levels_eV": {"highest filled": -8.97, "lowest empty": 1.193}, "ωB97M-V_dipole_D": 11.01, "ωB97M-V_SMD_solvation_energy_kJ_per_mol": -866.5, "B3LYP-D4_zero_point_energy_kJ_per_mol": 330.0, "symmetry_number": 1, "searched": {"relaxations by the learned potential": 220, "constitutions ranked by DFT": 1, "forms that DFT began to relax": 5}, "its_clusters_with_outer_waters": [{"hydrogen_bonds_given_to_the_outer_waters": 0, "hydrogen_bonds_taken_from_them": 9, "ωB97M-V_charge_on_them_e": -0.71, "ωB97M-V_chemical_potential_less_that_with_no_outer_waters_kJ_per_mol": -39.1}, {"hydrogen_bonds_given_to_the_outer_waters": 1, "hydrogen_bonds_taken_from_them": 10, "ωB97M-V_charge_on_them_e": -0.72, "ωB97M-V_chemical_potential_less_that_with_no_outer_waters_kJ_per_mol": -47.2}, {"hydrogen_bonds_given_to_the_outer_waters": 1, "hydrogen_bonds_taken_from_them": 10, "ωB97M-V_charge_on_them_e": -0.74, "ωB97M-V_chemical_potential_less_that_with_no_outer_waters_kJ_per_mol": -45.8}]}, {"species": "[Co(C₅H₇NO₄)(H₂O)₃]", "spin": "quartet", "spins_tried": ["quartet"], "ωB97M-V_⟨S²⟩": 3.755, "coordination_number": 6, "shape": "octahedral", "opposite_each_other": ["H₂O and amine N of C₅H₇NO₄", "H₂O and carboxyl O (like atom 2) of C₅H₇NO₄", "H₂O and carboxyl O (like atom 4) of C₅H₇NO₄"], "bonds_to_the_centre": [{"donor": "carboxyl O (like atom 4) of C₅H₇NO₄", "B3LYP-D4_lengths_Å": [2.059], "ωB97M-V_bond_orders": [0.2]}, {"donor": "carboxyl O (like atom 2) of C₅H₇NO₄", "B3LYP-D4_lengths_Å": [2.078], "ωB97M-V_bond_orders": [0.19]}, {"donor": "amine N of C₅H₇NO₄", "B3LYP-D4_lengths_Å": [2.13], "ωB97M-V_bond_orders": [0.21]}, {"donor": "H₂O", "B3LYP-D4_lengths_Å": [2.163, 2.173, 2.18], "ωB97M-V_bond_orders": [0.14, 0.14, 0.13]}], "ωB97M-V_charges_e": {"Co": 1.39, "C₅H₇NO₄": -1.62, "H₂O, on average": 0.08}, "ωB97M-V_spin_on_the_centre": 2.77, "most_positive_proton": {"on": "O", "ωB97M-V_charge_e": 0.431, "B3LYP-D4_bond_length_Å": 0.971}, "ωB97M-V_levels_eV": {"highest filled": -9.342, "lowest empty": 0.619}, "ωB97M-V_dipole_D": 15.45, "ωB97M-V_SMD_solvation_energy_kJ_per_mol": -229.3, "B3LYP-D4_zero_point_energy_kJ_per_mol": 533.2, "symmetry_number": 1, "searched": {"relaxations by the learned potential": 264, "constitutions ranked by DFT": 32, "forms that DFT began to relax": 9}, "other_forms": [{"form": "[Co(C₅H₇NO₄)(H₂O)₃]", "spin": "quartet", "shape": "octahedral", "donors": {"amine N of C₅H₇NO₄": 1, "carboxyl O (like atom 4) of C₅H₇NO₄": 1, "carboxyl O (like atom 2) of C₅H₇NO₄": 1, "H₂O": 3}, "free_energy_above_it_with_no_outer_waters_kJ_per_mol": {"ωB97M-V": 11.1, "PBE0-D3(BJ)": 11.2, "r²SCAN-D4": 11.4, "LC-ωPBE-D3(BJ)": 11.1}}, {"form": "[Co(C₅H₇NO₄)(H₂O)₄]", "spin": "quartet", "shape": "octahedral", "donors": {"amine N of C₅H₇NO₄": 1, "carboxyl O (like atom 2) of C₅H₇NO₄": 1, "H₂O": 4}, "free_energy_above_it_with_no_outer_waters_kJ_per_mol": {"ωB97M-V": 29.4, "PBE0-D3(BJ)": 25.8, "r²SCAN-D4": 24.3, "LC-ωPBE-D3(BJ)": 29.7}}, {"form": "[Co(C₅H₇NO₄)(H₂O)₅]", "spin": "quartet", "shape": "octahedral", "donors": {"carboxyl O (like atom 2) of C₅H₇NO₄": 1, "H₂O": 5}, "free_energy_above_it_with_no_outer_waters_kJ_per_mol": {"ωB97M-V": 37.6, "PBE0-D3(BJ)": 37.1, "r²SCAN-D4": 27.8, "LC-ωPBE-D3(BJ)": 50.4}}], "B3LYP-D4_harmonic_wavenumbers_cm⁻¹": "29 48 62 80 96 110 114 124 134 138 144 154 162 171 211 228 245 267 281 300 315 334 378 392 411 432 438 476 493 519 535 566 585 619 709 763 796 834 889 920 954 1022 1039 1061 1119 1161 1190 1256 1317 1348 1354 1366 1414 1418 1437 1456 1577 1579 1580 1583 1601 1620 3045 3064 3074 3106 3120 3480 3548 3753 3754 3755 3829 3829 3833", "B3LYP-D4_atoms_Å": "Co 0.000 0.000 0.000; N 0.718 1.340 1.492; C 0.563 2.722 0.990; C 1.814 3.208 0.234; C 2.111 2.559 -1.131; C 2.627 1.122 -1.064; O 1.771 0.166 -1.037; O 3.861 0.923 -1.048; C -0.668 2.810 0.069; O -1.043 1.727 -0.499; O -1.202 3.921 -0.111; H 1.681 1.176 1.794; H 0.137 1.209 2.323; H 0.399 3.417 1.828; H 2.684 3.094 0.903; H 1.688 4.288 0.071; H 1.214 2.589 -1.768; H 2.887 3.163 -1.622; O 0.836 -1.804 0.876; O -0.811 -1.197 -1.608; O -1.763 -0.538 1.164; H 0.365 -2.624 0.657; H 1.746 -1.944 0.566; H -0.180 -1.315 -2.337; H -1.609 -0.829 -2.021; H -2.178 -1.385 0.935; H -2.465 0.125 1.072", "forms_compared_with_outer_waters": {"about": "Each is from its own search, and as DFT left it. Their free energies are by ωB97M-V and B3LYP-D4's vibrations, since the learned potential's were in doubt here.", "forms": [{"form": "[Co(C₅H₇NO₄)(H₂O)₃]", "spin": "quartet", "shape": "octahedral", "donors": {"amine N of C₅H₇NO₄": 1, "carboxyl O (like atom 4) of C₅H₇NO₄": 1, "carboxyl O (like atom 2) of C₅H₇NO₄": 1, "H₂O": 3}, "free_energy_kJ_per_mol": 0}, {"form": "[Co(C₅H₇NO₄)(H₂O)₅]", "spin": "quartet", "shape": "octahedral", "donors": {"carboxyl O (like atom 2) of C₅H₇NO₄": 1, "H₂O": 5}, "free_energy_kJ_per_mol": 16}]}, "its_clusters_with_outer_waters": [{"hydrogen_bonds_given_to_the_outer_waters": 7, "hydrogen_bonds_taken_from_them": 8, "ωB97M-V_charge_on_them_e": -0.09, "B3LYP-D4_bonds_to_the_centre_Å": {"carboxyl O (like atom 2) of C₅H₇NO₄": [2.106], "carboxyl O (like atom 4) of C₅H₇NO₄": [2.123], "amine N of C₅H₇NO₄": [2.142], "H₂O": [2.096, 2.177, 2.179]}, "ωB97M-V_chemical_potential_less_that_with_no_outer_waters_kJ_per_mol": -29.3}], "the_first_cluster's_B3LYP-D4_atoms_Å": "Co 0.000 0.000 0.000; N 0.632 1.511 1.380; C 0.526 2.849 0.770; C 1.865 3.325 0.176; C 2.375 2.589 -1.077; C 2.659 1.111 -0.860; O 1.747 0.274 -1.176; O 3.759 0.754 -0.365; C -0.580 2.845 -0.297; O -0.975 1.717 -0.732; O -1.028 3.943 -0.701; H 1.561 1.370 1.794; H -0.033 1.444 2.153; H 0.229 3.593 1.525; H 2.621 3.277 0.975; H 1.753 4.387 -0.085; H 1.648 2.692 -1.895; H 3.311 3.073 -1.390; O 0.910 -1.539 1.095; O -0.720 -1.300 -1.591; O -1.844 -0.502 1.046; H 0.359 -2.332 1.264; H 1.831 -1.803 0.839; H 0.047 -1.596 -2.142; H -1.309 -0.758 -2.168; H -1.768 -1.421 1.392; H -2.646 -0.497 0.463; O -2.042 -3.640 -0.951; H -2.992 -3.509 -1.097; H -1.621 -2.792 -1.232; O -4.557 2.195 0.505; H -3.850 2.177 1.190; H -4.249 2.842 -0.179; O -0.336 6.364 0.394; H -1.169 6.858 0.406; H -0.576 5.482 0.018; O -2.498 0.540 -2.643; H -3.179 0.190 -2.022; H -1.979 1.147 -2.062; O 3.476 -1.919 0.310; H 4.107 -2.102 1.022; H 3.650 -0.981 0.043; O 1.683 -1.918 -2.730; H 1.948 -1.169 -2.142; H 2.060 -2.709 -2.317; O -3.686 3.949 -1.429; H -2.714 3.949 -1.258; H -3.792 3.509 -2.304; O -3.896 2.575 -3.871; H -3.430 1.775 -3.524; H -4.800 2.279 -4.058; O -1.255 -3.148 1.591; H -1.519 -3.780 2.275; H -1.611 -3.489 0.731; O -2.506 1.831 2.387; H -2.260 0.937 2.055; H -2.843 1.686 3.283; O -4.056 -0.226 -0.515; H -4.816 -0.821 -0.435; H -4.347 0.659 -0.151; O 3.531 0.879 2.467; H 3.403 -0.048 2.718; H 3.718 0.845 1.507"}], "run_times": ["a search by a learned potential (OrbMol-v2, with a cheap continuum), with single points by B3LYP-D4 in C-PCM water in PySCF, 3 runs (3 to 22 atoms): 18 to 286 s each on 8 vCPUs (AMD EPYC).", "relaxation of the likeliest forms by B3LYP-D4 in C-PCM water, in PySCF, 3 runs (17 to 22 atoms): 288 to 1,046 s each on 8 vCPUs (AMD EPYC, Intel Xeon).", "a search by a learned potential (OrbMol-v2, with a cheap continuum), with single points and forces by B3LYP-D4 in C-PCM water in PySCF (22 atoms): 264 s on 8 vCPUs (AMD EPYC).", "relaxation of the likeliest forms by B3LYP-D4 in C-PCM water, in PySCF (3 atoms): 17 s on 4 vCPUs (AMD EPYC).", "vibrations by B3LYP-D4 in C-PCM water, in PySCF (3 atoms): 5 s on 4 vCPUs (AMD EPYC).", "def2-TZVPD single points in PySCF, in four functionals in SMD water, and in ωB97M-V also in C-PCM and a vacuum, 10 runs (3 to 24 atoms): 11 to 1,906 s each on 4 vCPUs (AMD EPYC).", "vibrations by B3LYP-D4 in C-PCM water, in PySCF, 5 runs (16 to 27 atoms): 251 to 2,067 s each on 16 vCPUs (AMD EPYC, Intel Xeon).", "a search of outer waters by a learned potential (OrbMol-v2, with a cheap continuum), 9 runs (53 to 69 atoms): 602 to 1,841 s each on 32 vCPUs (AMD EPYC, Intel Xeon).", "relaxation with outer waters by B3LYP-D4 in C-PCM water, in PySCF, 6 runs (53 to 55 atoms): 729 to 1,806 s each on 16 vCPUs (AMD EPYC, Intel Xeon).", "def2-TZVPD single points in PySCF, in three functionals in SMD water, 6 runs (53 to 55 atoms): 1,030 to 1,709 s each on 16 vCPUs (AMD EPYC, Intel Xeon).", "vibrations with outer waters by B3LYP-D4 in C-PCM water, in PySCF, 32 runs (53 to 69 atoms): 1,474 to 7,200 s each on 32 vCPUs (AMD EPYC, Intel Xeon).", "a search by a learned potential (OrbMol-v2, with a cheap continuum), with single points by B3LYP-D4 in C-PCM water in PySCF (17 atoms): 163 s on 16 vCPUs (AMD EPYC).", "a search by a learned potential (OrbMol-v2, with a cheap continuum), with single points and forces by B3LYP-D4 in C-PCM water in PySCF (36 atoms): 1,713 s on 16 vCPUs (Intel Xeon).", "relaxation of the likeliest forms by B3LYP-D4 in C-PCM water, in PySCF, 2 runs (27 to 33 atoms): 308 to 3,990 s each on 16 vCPUs (AMD EPYC, Intel Xeon).", "def2-TZVPD single points in PySCF, in four functionals in SMD water, and in ωB97M-V also in C-PCM and a vacuum, 4 runs (27 to 33 atoms): 1,263 to 1,512 s each on 8 vCPUs (AMD EPYC).", "vibrations by B3LYP-D4 in C-PCM water, in PySCF, 2 runs (30 to 33 atoms): 1,378 to 1,530 s each on 32 vCPUs (AMD EPYC).", "relaxation with outer waters by B3LYP-D4 in C-PCM water, in PySCF, 3 runs (63 to 69 atoms): 2,548 to 3,815 s each on 32 vCPUs (AMD EPYC, Intel Xeon).", "def2-TZVPD single points in PySCF, in three functionals in SMD water, 2 runs (63 atoms): 1,933 to 2,126 s each on 32 vCPUs (Intel Xeon).", "def2-TZVPD single points in PySCF, in three functionals in SMD water (69 atoms): 1,892 s on 60 vCPUs (AMD EPYC)."]}